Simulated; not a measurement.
{"formula": "NaY2PaS6", "space_group": "R3", "property": "spin–orbit splittings at the band edges", "method": {"name": "r²SCAN with spin–orbit coupling", "program": "dft", "known_error": "In our tests on 11 semiconductors with no atom heavier than tellurium, r²SCAN's split-off energies were typically 5% under the measured ones (in Carrier and Wei, arXiv:cond-mat/0403409), while its gaps are usually too narrow, and its spin splittings have had only one test against measurement (Sakano et al., arXiv:1205.3005)."}, "notes": ["The bands, and so the gap, were made self-consistent with spin–orbit coupling, with no atom moved.", "Coordinates of k are in the reciprocal axes of the conventional cell.", "The remaining notes are on the crystal's structure and ground state.", "Few compounds of Pa have been made, so a missing competing phase is likelier than usual.", "The gap in r²SCAN+rVV10 is typically 20 to 30% too narrow, by our tests.", "With spin–orbit coupling a gap in r²SCAN+rVV10 is usually too narrow, so it needn't be nearer the real one than the gap without."], "values": {"r²SCAN_gap_without_the_coupling_eV": 2.35, "r²SCAN_gap_with_the_coupling_eV": 2.19, "valence_top_at": "near k = (0.33, 0.25, 0.83)", "conduction_bottom_at": "near k = (0.56, −0.06, 0.03)", "valence_spin_splitting_meV": 67, "conduction_spin_splitting_meV": 34, "conduction_spin_splitting_coefficient_α_eV_Å": 0.11}, "structure": {"cell": {"a": 6.895, "c": 18.491}, "sites": [["Na", "3a", 0, 0, 0], ["Y", "3a", 0, 0, 0.2041], ["Y", "3a", 0, 0, 0.7141], ["Pa", "3a", 0, 0, 0.5161], ["S", "9b", 0.0118, 0.3595, 0.778], ["S", "9b", 0.0548, 0.6911, 0.276]], "relaxed_in": "r²SCAN+rVV10", "starting_structure": "a calculated one from the Alexandria database"}, "ground_state": {"method": "r²SCAN+rVV10", "program": "dft", "energy_above_hull_meV_per_atom": 50, "magnetic_order": "none"}, "notes_on_the_results": {"notes": ["Without the coupling, neither edge is a threefold level that lies clear of the other bands, so no split-off energy is given.", "Spins at the valence edge: the band's two branches lie 67 meV apart. The edge is a valley away from the k-points at which time reversal makes them meet, so it has no linear coefficient. Of such points the band comes nearest to the edge at the zone-boundary point k = (0.5, 0, 0.5), 29 meV lower, near which its branches part by 2αk, with α of 0.37 eV Å roughly along [1 2 0] and 0.07 across it.", "Spins at the conduction edge: the band's two branches lie 34 meV apart. The edge lies 0.171 Å⁻¹ from the zone-boundary point k = (0.5, 0, 0.5), where time reversal makes them meet, and 14 meV lower than the band there. Near that point they part by 2αk, with a linear coefficient α of 0.11 eV Å roughly along [0 1 −3], 0.08 roughly along [0 1 0], and 0.05 at right angles to both. The spins mix Rashba's pattern with a radial one. Their component along any one axis makes up at most 64% of their squared length, with each direction of k weighted by its splitting squared. The points that are equivalent to it, or nearly, have other axes, and over them all the share is 45%. Rashba's pattern makes up 23% of the spins' squared length, with the same weights."]}, "run_times": {"this_property": ["r²SCAN single point, 2 runs (10 atoms): 13 s (50 k-points) and 26 s (196 k-points) on 4 vCPUs (Intel Xeon).", "r²SCAN single point with band energies, 2 runs (10 atoms, 50 k-points): 12 s (bands at 8 k-points) and 25 s (bands at 42 k-points) on 4 vCPUs (Intel Xeon).", "r²SCAN+SOC single point with band energies (10 atoms, 50 k-points, with a search for the band edges over many further k-points): 30 s on 16 vCPUs (Intel Xeon).", "Together these used 13 vCPU-minutes."]}}